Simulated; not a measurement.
{"formula": "Ru2Rh3Pt", "space_group": "Cmcm", "property": "optical response and colour of a metal", "method": {"name": "r²SCAN", "program": "dft", "known_error": "In our tests on 21 metals, its reflectance near 633 nm missed the measured one by 4 percentage points in the median, but by 19 to 28 in copper, TiN and AuAl₂, and in an earlier test by 38 in VN."}, "notes": ["The spectrum is that of independent particles, without local fields or spin–orbit coupling. The free electrons' damping isn't calculated, but taken as 0.1 eV. The transitions between bands are smeared by 0.1 eV, and their lifetimes, which would smooth peaks and dips, are left out.", "A reflectance is a flat surface's at normal incidence, and the colour is that of its mirror reflection in daylight. They and ε are means over polarisations. The film is free-standing and has that mean ε, and the sunlight is AM1.5G. The sphere is far smaller than the wavelength, and a value for a range is a mean over photon energy.", "The lowest plasmon is taken as the first energy at which ε₁ rises through zero with an ε₂ under 2, or under 5 if that zero is sharp. The strongest peak of energy loss can lie far higher. Over 8 eV ε₁ often grazes zero, so the plasmon can be many eV wide, and another zero could have counted. Its energy hasn't been tested against measurement."], "structure": {"cell": {"a": 2.701, "b": 14.09, "c": 8.776}, "sites": [["Ru", "4a", 0, 0, 0], ["Ru", "4c", 0, 0.4455, 0.25], ["Rh", "4c", 0, 0.107, 0.25], ["Rh", "8f", 0, 0.3382, 0.502], ["Pt", "4c", 0, 0.7791, 0.25]], "relaxed_in": "r²SCAN", "starting_structure": "a calculated one from the Alexandria database"}, "values": {"unscreened_plasma_energy_of_free_electrons_eV": 5.83, "least_unscreened_plasma_energy_over_polarisations_eV": 4.86, "polarisation_of_plasmon_and_onset": "along a", "lowest_plasmon_eV": 9.51, "interband_onset_eV": null, "reflectance_percent": {"450 nm": 75, "550 nm": 77, "633 nm": 80, "650 nm": 80}, "permittivity_at_633_nm": {"ε1": -33, "ε2": 34}, "interband_ε2": {"0.5 eV": 233, "0.75 eV": 139, "1 eV": 103, "1.25 eV": 81, "1.5 eV": 62, "2 eV": 33, "3 eV": 19, "5 eV": 5.0}, "plasmonic_quality_−ε1/ε2_at_633_nm": 0.96, "colour_CIELAB": {"L*": 91, "a*": 1, "b*": 2, "C*": 2}, "sunlight_absorbed_by_an_opaque_piece_percent": 19, "daylight_through_a_10_nm_film_percent": 10, "width_of_hyperbolic_range_eV": 0.0, "absorption_of_a_small_sphere_in_water_um2_per_um3": {"400 to 700 nm": 6.6, "700 to 1350 nm": 1.4}, "mean_interband_ε2_from_800_to_2500_nm": 113}, "ground_state": {"method": "r²SCAN", "program": "dft", "energy_above_hull_meV_per_atom": 44, "magnetic_order": "none"}, "notes_on_the_results": {"notes": ["The free electrons' plasma energy is 5.83 eV (6.8 along a, 4.9 along b and 5.6 along c). The plasmon is given for light polarised along a, where the crystal conducts best. With the transitions between bands, the lowest plasmon lies at 9.51 eV, where that polarisation's ε₁ rises through zero and ε₂, with the free electrons' part, is 1.8.", "For light polarised along a, the ε₂ of the transitions between bands is already over 1 at 0.3 eV, the lowest energy that is looked at, so no onset is given. A clear window, in which it stays under 1 just above the plasmon, is looked for only where the plasmon lies under 5 eV.", "At 633 nm, depending on the polarisation, it reflects 78% along a, 78% along b and 83% along c, a contrast of 6 points by the unrounded values.", "The absorption of a small sphere of it in water has no strong, clear peak between 0.5 and 5 eV, but rises to 57 μm² per μm³ by 5 eV. The sphere's plasmon needs ε₁ near −3.5 and a small ε₂."]}, "run_times": {"this_property": ["r²SCAN single point with independent-particle optics (12 atoms, 432 k-points, 216-point k-mesh for the optics, 218 bands, k·p interpolation between the k-points): 6.7 min on 4 vCPUs (Intel Xeon)."]}}